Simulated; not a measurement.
{"formula": "RbIn(SO4)2", "space_group": "C2/m", "property": "effective masses", "method": {"name": "r²SCAN without spin–orbit coupling or phonons, as the bare bands' conductivity masses, averaged over each edge's carriers at 300 K", "program": "The DFT code and BoltzTraP2 26.3.1", "known_error": "We have no test on bands as narrow as its holes', whose masses depend strongly on the functional, and whose real carriers often hop as small polarons, while in our tests the electrons' masses of 12 semiconductors were 8% off HSE06's."}, "notes": ["A carrier's mass is the harmonic mean over directions.", "The distance to the next band is the least at one k-point, among the states within 0.1 eV of the edge.", "Coordinates of k are in the reciprocal axes of the conventional cell.", "The remaining notes are on the crystal's structure and ground state.", "The gap in r²SCAN is typically 20 to 30% too narrow, by our tests."], "values": {"electron_mass_mₑ": 0.75, "electron_masses_by_direction_mₑ": {"along b": 0.48, "at 8° from a": 0.89, "at 8° from the normal to the ab plane": 1.3}, "electron_density_of_states_mass_mₑ": 0.77, "effective_density_of_conduction_states_at_300_K_per_cm3": 1.7e+19, "conduction_bottom_at": "Γ", "distance_to_the_next_conduction_band_eV": 2.5, "hole_mass_mₑ": 4.7, "hole_masses_by_direction_mₑ": {"along b": 2.7, "at 20° from a": 4.7, "at 20° from the normal to the ab plane": 18}, "hole_density_of_states_mass_mₑ": 5.0, "effective_density_of_valence_states_at_300_K_per_cm3": 2.8e+20, "valence_top_at": "zone-boundary point k = (1, 0, 0)", "distance_to_the_next_valence_band_eV": 0.08}, "structure": {"cell": {"a": 8.33, "b": 5.329, "c": 8.357, "beta": 96.03}, "sites": [["Rb", "2a", 0, 0, 0], ["In", "2c", 0, 0, 0.5], ["S", "4i", 0.3781, 0, 0.699], ["O", "4i", 0.2544, 0, 0.5582], ["O", "4i", 0.3135, 0, 0.8531], ["O", "8j", 0.0178, 0.2734, 0.3136]], "relaxed_in": "r²SCAN", "starting_structure": "a calculated one from the Open Quantum Materials Database"}, "ground_state": {"method": "r²SCAN", "program": "dft", "energy_above_hull_meV_per_atom": 0, "magnetic_order": "none"}, "run_times": {"this_property": ["r²SCAN single point with band energies (12 atoms, 50 k-points, bands at 82 k-points): 20 s on 4 vCPUs (Intel Xeon).", "r²SCAN single point with band energies, 4 runs (12 atoms, 50 k-points): from 6 s (bands at 260 k-points) to 9 s (bands at 299 k-points) on 16 vCPUs (AMD EPYC), summing to 27 s.", "BoltzTraP2, band interpolation and Boltzmann transport (12 atoms, 6 bands, 601 irreducible k-points): 5 s on 4 vCPUs (AMD EPYC).", "Together these used 8.9 vCPU-minutes."]}}